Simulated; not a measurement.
{"formula": "CdBeSe2", "space_group": "Pmn2_1", "property": "relaxed structure and formation energy", "method": {"name": "r²SCAN", "program": "dft", "known_error": "On compounds other than oxides and halides in our tests, it missed measured formation enthalpies by 0.06 eV per atom and volumes by 1.6% on average. Its competing phases and elements may have used one too. Put on one zero, their energies agreed within 0.13 meV per atom in nine of ten, but about one magnetic run in fifty ended in another state."}, "notes": ["A learned potential took the relaxation's first steps, and DFT finished it. No distortion of lower symmetry was looked for, except any that an order of spins or orbitals brings, so the crystal may be unstable against one.", "The hull is built from a list of measured and predicted phases of these elements, in the same method. Most of those were relaxed by a learned potential and then loosely by DFT, which in a few left the potential's cell as it was.", "A label such as Se1 counts that element's sites, in the structure's order.", "The formation energy is relative to hcp Cd, hcp Be and trigonal Se.", "The gap in r²SCAN is typically 20 to 30% too narrow, by our tests."], "structure": {"cell": {"a": 3.918, "b": 8.101, "c": 5.614}, "sites": [["Cd", "2a", 0, 0.1479, 0], ["Be", "2a", 0, 0.6087, 0.001], ["Se", "2a", 0, 0.4086, 0.2799], ["Se", "2a", 0, 0.8492, 0.1897]], "relaxed_in": "r²SCAN", "before_relaxation": {"source": "a calculated one from the Alexandria database", "space_group": "Pmn2_1", "cell": {"a": 3.943, "b": 8.145, "c": 5.658}, "sites": [["Cd", "2a", 0, 0.1484, 0], ["Be", "2a", 0, 0.6077, 0.0017], ["Se", "2a", 0, 0.4096, 0.2828], ["Se", "2a", 0, 0.848, 0.189]]}}, "values": {"formation_energy_eV_per_atom": -0.795, "energy_above_hull_meV_per_atom": 57, "cohesive_energy_eV_per_atom": 3.28, "band_gap_eV": 1.93, "gap_is_direct": false, "least_direct_gap_eV": 1.96, "density_g_per_cm3": 5.21, "volume_Å3_per_atom": 22.27, "magnetic_order": "none", "dimensions_of_bonding": 3, "is_polar": true, "nearest_neighbours_Å": {"Be–Se": 2.22, "Cd–Se": 2.62}, "neighbours": {"Cd": "4 Se (2 at 2.62, 1 at 2.63 and 1 at 2.64 Å) [CdSe₄ tetrahedron, angles 97 to 120°]", "Be": "4 Se (1 at 2.22, 1 at 2.25 and 2 at 2.32 Å) [BeSe₄ tetrahedron, angles 107 to 115°]", "Se1": "3 Be (1 at 2.25 and 2 at 2.32 Å) and 1 Cd at 2.63 Å", "Se2": "1 Be at 2.22 Å and 3 Cd (2 at 2.62 and 1 at 2.64 Å)"}, "shortest_distances_of_other_pairs_Å": {"Cd–Be": 3.73, "Be–Be": 3.85, "Cd–Cd": 3.92}, "lowest_mixture_of_other_formulas": [{"formula": "BeSe", "space_group": "F-43m", "share_of_atoms": 0.5, "formation_energy_eV_per_atom": -0.939, "structure_is_from": "the Materials Project"}, {"formula": "CdSe", "space_group": "P6_3mc", "share_of_atoms": 0.5, "formation_energy_eV_per_atom": -0.765, "structure_is_from": "the Materials Project"}], "energy_above_that_mixture_meV_per_atom": 57}, "notes_on_the_results": {"notes": ["Through its 4 Se, Cd shares corners with 6 Cd (Cd–Se–Cd 97 to 105°) and 6 Be. Through its 4 Se, Be shares corners with 6 Cd and 6 Be (Be–Se–Be 115°).", "Another structure of this formula, one built by analogy in space group P-4m2, lies 21 meV per atom above the crystal.", "No moments survive from a start with parallel spins.", "The band gap is indirect, from the zone-boundary point k = (0, 0.5, 0) to Γ. The least direct gap lies at Γ. Here k is in the reciprocal axes of the conventional cell."]}, "run_times": {"relaxation_and_ground_state": ["The learned potential PET-MAD, first guess at the structure, which DFT may not use (8 atoms): 10 s on 4 vCPUs (Intel Xeon).", "r²SCAN single point, 2 runs (8 atoms): 18 s (48 k-points, spin-polarised) and 20 s (210 k-points) on 4 vCPUs (AMD EPYC).", "r²SCAN relaxation (8 atoms, 48 k-points, 4 steps): 18 s on 4 vCPUs (AMD EPYC).", "r²SCAN single point with band energies, 2 runs (8 atoms, 48 k-points): 11 s (bands at 8 k-points) and 19 s (bands at 67 k-points) on 4 vCPUs (AMD EPYC).", "Together these used 6.4 vCPU-minutes."]}}